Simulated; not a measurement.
{"formula": "La2O3", "space_group": "R-3c", "property": "electric field gradients and quadrupole couplings", "method": {"name": "r²SCAN", "program": "dft", "known_error": "In our tests on 74 crystals, 83 quadrupole couplings of various elements lay typically 10% from the measured ones, and within 25% four times in five, though small ones can be far off."}, "notes": ["The gradients are for atoms at rest. Vzz is the tensor's principal value of largest size. A coupling is the size of eQVzz/h, for the isotope's tabulated quadrupole moment Q (Stone, IAEA, INDC(NDS)-0833, 2021).", "The remaining notes are on the crystal's structure and ground state.", "The gap in r²SCAN is typically 20 to 30% too narrow, by our tests."], "caution": "Some of these results are doubtful; see the notes after them.", "structure": {"cell": {"a": 6.251, "c": 15.628}, "sites": [["La", "12c", 0, 0, 0.1374], ["O", "18e", 0.2856, 0, 0.25]], "relaxed_in": "r²SCAN", "starting_structure": "a calculated one from the Alexandria database"}, "values": {"sites": {"La": {"Vzz_1e21_V_per_m2": 12.3, "asymmetry": 0.0, "Vzz_axis": "along c", "isotope": "139La", "quadrupole_coupling_size_MHz": 61.2, "highest_NQR_line_MHz": 13.1}, "O": {"Vzz_1e21_V_per_m2": -1.08, "asymmetry": 0.87, "isotope": "17O", "quadrupole_coupling_size_MHz": 0.67, "highest_NQR_line_MHz": 0.181}}}, "measured": ["Measured on La2O3 (P-3m1): quadrupole coupling 59 MHz (for La, for ¹³⁹La, by nuclear magnetic resonance, on a powder)."], "ground_state": {"method": "r²SCAN", "program": "dft", "energy_above_hull_meV_per_atom": 51, "magnetic_order": "none"}, "notes_on_the_results": {"notes": ["Where the asymmetry is near 1, Vzz's sign and axis say little.", "The remaining notes are on the crystal's structure and ground state.", "The crystal lies 51 meV per atom above another structure of this formula, one from the Materials Project in space group P-3m1."]}, "run_times": {"this_property": ["r²SCAN single point with electric field gradients (10 atoms, 6×6×6 k-mesh): 8 s on 4 vCPUs (AMD EPYC)."]}}